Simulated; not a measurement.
{"formula": "Rb2SnTe3", "space_group": "P-1", "property": "refractive index and optical absorption", "method": {"name": "r²SCAN+rVV10 by independent particles, moved to HSE06's gap, without excitons, local fields, phonons or spin–orbit coupling", "program": "dft", "known_error": "In our tests on 54 crystals with direct gaps over 1.2 eV, it missed the refractive index measured below the gap by 3% on average, while Abbe numbers were about a quarter too high, and absorption near the edge was often only half the measured."}, "notes": ["If p, d or f levels of Te form a band edge, spin–orbit coupling mixes them, which can brighten a weak or forbidden transition, though not one that parity forbids.", "The onsets share the error of HSE06's gap. In our tests on 150 semiconductors to which it gave 1 to 4 eV, HSE06 missed the measured gap by 0.3 eV on average, and was up to about 1 eV too narrow in ionic ones.", "Coordinates of k are in the reciprocal axes of the conventional cell.", "The remaining notes are on the crystal's structure and ground state.", "The gap in r²SCAN+rVV10 is typically 20 to 30% too narrow, by our tests.", "With spin–orbit coupling a gap in r²SCAN+rVV10 is usually too narrow, so it needn't be nearer the real one than the gap without."], "caution": "Some of these results are doubtful; see the notes after them.", "values": {"refractive_index_at_long_wavelengths": 2.37, "electronic_permittivity": 5.63, "refractive_index_at_589_nm": 3.15, "refractive_index_at_589_nm_by_polarisation": {"at 7° from c": 2.75, "nearly perpendicular to the ac plane": 2.95, "at 21° from a": 3.68}, "birefringence_at_long_wavelengths": 0.159, "birefringence_at_589_nm": 0.922, "abbe_number": null, "onset_of_direct_absorption_at_1_per_μm_eV": 2.06, "onset_above_band_gap_eV": 0.28, "onset_of_direct_absorption_at_10_per_μm_eV": 2.15, "direct_absorption_at_589_nm_per_μm": 4.3, "efficiency_of_an_ideal_solar_cell_0.5_μm_thick_by_direct_absorption_percent": 18.4}, "structure": {"cell": {"a": 7.478, "b": 8.1, "c": 9.595, "alpha": 74.25, "beta": 74.85, "gamma": 67.88}, "sites": [["Rb", "2i", 0.1191, 0.2042, 0.1014], ["Rb", "2i", 0.3691, 0.5195, 0.3194], ["Sn", "2i", 0.351, 0.0615, 0.6883], ["Te", "2i", 0.1448, 0.4103, 0.7091], ["Te", "2i", 0.2675, 0.9496, 0.4616], ["Te", "2i", 0.3638, 0.7973, 0.9325]], "relaxed_in": "r²SCAN+rVV10", "starting_structure": "a calculated one from the Alexandria database"}, "ground_state": {"method": "r²SCAN+rVV10", "program": "dft", "energy_above_hull_meV_per_atom": 21, "magnetic_order": "none"}, "notes_on_the_results": {"notes": ["Every transition is moved up by 0.50 eV, which makes the least direct gap 2.00 eV, as in HSE06. The band gap in HSE06 is 1.78 eV, and without phonons nothing is absorbed between the two.", "The transition across r²SCAN+rVV10's least direct gap, at a point near k = (0.28, 0.4, −0.22), is forbidden or nearly so: its Kane energy 2|p|²/m is under 0.01 eV. The first transition at that point whose mean Kane energy is 1 eV or more lies 1.70 eV higher.", "The polarisations' onsets lie close together: their spread, from where one reaches 1 per μm to where all do, is 0.07 eV.", "Up to 9 eV, the mean ε₂, smoothed by 0.1 eV, has peaks of 3.4 at 2.7 eV, 4.4 at 3.6 eV, 8.5 at 5.2 eV and 7.0 at 6.4 eV.", "Light of 589 nm lies above the direct gap, so the index there is the real part of a complex one, which we haven't tested and which can change fast with the wavelength. The mean index rises by 0.0067 from 656 to 486 nm, for an Abbe number of 322.5, which doesn't count, since the crystal absorbs at or near those wavelengths.", "Sunlight (AM1.5G) offers 20.3 mA/cm² above the band gap of 1.78 eV, of which a film 500 nm thick on a mirror, with no reflection at its front, absorbs 13.6 by direct transitions. With only the radiative loss of a perfect absorber with that gap, a film's efficiency would be 18.4%.", "Spin–orbit coupling, which is left out, narrows the least direct gap by 0.09 eV, and may move the onsets by as much.", "The remaining notes are on the crystal's structure and ground state.", "The crystal lies 21 meV per atom above another structure of this formula, one built by analogy with a form of K₂SnTe₃, in space group Cmce."]}, "run_times": {"this_property": ["HSE06 single point with band energies (12 atoms, 36 k-points, bands at 8 k-points): 41 s on 32 vCPUs (Intel Xeon).", "r²SCAN+rVV10 single point with independent-particle optics (12 atoms, 48 k-points, 165 bands, k·p interpolation between the k-points): 21 s on 16 vCPUs (AMD EPYC).", "r²SCAN+rVV10 single point with independent-particle optics (12 atoms, 48 k-points, 1 k-point for the optics, 28 empty bands): 33 s on 16 vCPUs (Intel Xeon).", "Together these used 36 vCPU-minutes."]}}